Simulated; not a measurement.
{"property": "core-level binding energies and their shifts (XPS)", "surface": "bare C54-TiSi₂(001)", "species": "COS (carbonyl sulfide), adsorbed whole. Its O is bonded to 1 Ti of the surface; its C is bonded to 1 Si and 1 Ti of the surface; its S is bonded to 1 Si and 1 Ti of the surface.", "structure_from": "r²SCAN+rVV10 in our DFT code relaxed it, after a search with a learned potential. It's the lowest structure found in which the adsorbate stays whole, and its reactions, which may lead lower, weren't searched for. In that functional it lies at -2.56 eV from the clean slab and the free adsorbate.", "series": ["Core levels after adsorption of COS on bare silicides and aluminides, changing the compound"], "slab": "The slab was cut from the bulk crystal, with 4 atomic layers. The lowest 2 are held at the bulk's places. Here its cell has 32 Ti, 64 Si, O, C and S in all, on 1.57 nm², which makes 0.64 of the added species per nm². This four-layer slab takes a slight (2×1) distortion, which is calculated and not a measured one. The clean face is metastable, as a rearranged form of a slab of 96 atoms lies about 1.1 eV lower in r²SCAN+rVV10.", "definition": "A binding energy is the energy that takes one electron out of that atom's core shell, with the other electrons relaxed and the nuclei held, as in the main line of an X-ray photoelectron spectrum (XPS). It counts from the Fermi level. For a shift from a gas, the clean face's work function is added. A shift is this line less the other, so that a positive one is a higher binding energy. Its initial-state part is the change in the depth of the shell's Kohn–Sham level without a hole, and its final-state part is the rest, which is negative where the hole is better screened. Satellites, multiplets and vibrations are left out.", "method": "Plane-wave PAW DFT in VASP 6.6.1, in r²SCAN, RPBE and PBEsol, all on that one structure, with a cutoff of 450 eV, real-space projectors, Gaussian smearing of 0.15 eV, a Γ-centred 3×3 mesh, and the Coulomb kernel cut off across the vacuum. The PAW files are Ti_sv, Si_GW, O, C and S_GW. Each energy is the difference of two self-consistent total energies, with and without the hole (ΔSCF). The hole is spherical and has no spin, and the rest of the core is frozen. The runs have no spin. The electron goes to the Fermi level. Our own classical correction, for a charge and its mirror image with the calculated dipole, takes out the repulsion of the hole's periodic images. Charges are Bader's, from critic2, and count the hole's own. They're only a rough guide to a shift, since a hole makes its atom's basin swell, and the border between two atoms of one element moves easily. So a species' gain of Bader electrons overstates what the hole draws from the slab, most of all where its atom is bonded to the surface. A bond here is a distance within about 0.4 Å of the sum of two covalent radii.", "scale": "The calculation gives only differences, so each functional is made to match one measured line of each element, which no shift depends on: S 2p3/2 at 170.2 eV in H2S gas (as given by Jolly, 1980); O 1s at 539.9 eV in H2O gas (as given by Ozaki et al., 2016); C 1s at 290.84 eV in CH4 gas (as given by Wang and Chong, 2025); Ti 2p3/2 at 453.8 eV from the Fermi level in titanium (as given by the X-Ray Data Booklet); Si 2p3/2 at 107.1 eV in SiH4 gas (our estimate from the 107.3 eV that Ozaki et al., 2016 give for Si 2p, which we take for the doublet's centre).", "known_errors": "Our lab check was on faces of metals, clean and with atoms or small molecules. r²SCAN missed 19 measured shifts of the substrate's own top atoms by 0.07 eV on average, or 20% of their mean size (RPBE by 0.06 eV and PBEsol by 0.06 eV), and by 0.1 at most, and had the right sign in 15 of the 15 of 0.2 eV or more. It missed 34 binding energies by 0.20 eV on average, or 0.05% (RPBE by 0.26 eV and PBEsol by 0.27 eV), and by 0.7 at most. In a change of those from one species or surface to another it missed by 0.29 eV, or 23% of the changes' mean size. That met our own marks. It had no case like this one, with such a species on this sort of substrate, so these values' errors may be larger. The scale of Ti is set in a metallic crystal, and carries over to other materials less well. On such scales r²SCAN's binding energies of gases were off from measurements by -0.1 to +0.1 eV for Sn, -1.2 to -0.3 eV for Ti, -1.1 to -0.3 eV for Cr, +0.3 to +0.4 eV for Fe and +0.2 to +0.9 eV for Co (at most 0.3%), and no other element was tested. A distance between such a line and another element's has that error too, and shifts between like compounds should be surer. On the molecules by which we chose the PAW files, r²SCAN's shifts differed on average from those of all-electron PySCF, whose whole core relaxes, by 0.29 eV for S (6%; 6 molecules; 0.05 eV in the final-state part alone), 0.03 eV for O (2%; 8 molecules; 0.05 eV in the final-state part alone), 0.05 eV for C (1%; 10 molecules; 0.03 eV in the final-state part alone), 0.09 eV for Ti (3%; 3 molecules; 0.10 eV in the final-state part alone) and 0.18 eV for Si (7%; 6 molecules; 0.11 eV in the final-state part alone). In tests on Al, Cu or Ru, a line moved by 0.02 eV on average and 0.07 at most with the holes twice as far apart, at the same coverage (6 holes, in PBEsol); by 0.01 eV on average and 0.02 at most with a finer k-mesh (6 holes, in PBEsol); by 0.04 eV on average and 0.14 at most with a cutoff of 600 eV and exact projectors (6 holes, in r²SCAN). At the top of a tall species the holes' distance moved one by 0.11 eV. No thicker slab of a metal was tested. No shift of a surface species from a free molecule was checked against measurements, and such a one also has the error of the face's vacuum level. The lines are for this coverage, and include the field of the species in the other cells. In three PBEsol tests outside metals, a quarter of the coverage moved a line by 0.14 to 0.37 eV, or 14 to 27% of the species' change to the vacuum level. A line also depends on its structure: bonds 0.02 Å shorter moved one molecule's Hf 4f by 0.22 eV.", "doubts_on_the_structure": ["It counts as whole, but has 1 S–C bond stretched by over 18%, and so has gone part of the way to a reaction."], "substrate": {"about": "Its own lines are of a hole in a supercell of 108 atoms of the bulk crystal, at the slab's calculated lattice. The scales' crystals have lattices of their own, so even a pure metal's line can differ a little from the one that sets its scale.", "binding_energy_eV": {"Ti 2p3/2": {"r²SCAN": 453.35, "RPBE": 453.39, "PBEsol": 453.36}, "Si 2p3/2": {"r²SCAN": 98.97, "RPBE": 99.08, "PBEsol": 99.16}}, "clean_face's_work_function_eV": {"r²SCAN": 3.76, "RPBE": 3.66, "PBEsol": 3.84}, "work_function_with_the_species_in_r²SCAN_eV": 4.06}, "lines": [{"line": "S 2p3/2", "atom": "S1", "which_is": "S in COS, bonded to C, and to Si and Ti of the surface", "atoms_like_it_with_itself": 1, "bond_lengths_ang": {"C": [1.88], "surface Si": [2.24], "surface Ti": [2.53]}, "height_over_the_clean_face's_outermost_heavy_atom_ang": 1.8, "binding_energy_eV": {"r²SCAN": 162.22, "RPBE": 162.24, "PBEsol": 162.32}, "shifts": [{"from": "free COS's S bonded to C", "eV": {"r²SCAN": -4.71, "RPBE": -4.67, "PBEsol": -4.53}, "initial-state_part_in_r²SCAN_eV": -0.74, "final-state_part_in_r²SCAN_eV": -3.97}], "in_r²SCAN": {"bader_charge_without_and_with_the_hole_e": [-0.74, -0.55], "species'_gain_of_bader_electrons_with_the_hole": 0.7, "correction_for_the_hole's_images_already_included_eV": 0.0}}, {"line": "O 1s", "atom": "O2", "which_is": "O in COS, bonded to C, and to Ti of the surface", "atoms_like_it_with_itself": 1, "bond_lengths_ang": {"C": [1.31], "surface Ti": [1.98]}, "height_over_the_clean_face's_outermost_heavy_atom_ang": 1.8, "binding_energy_eV": {"r²SCAN": 530.85, "RPBE": 530.84, "PBEsol": 531.01}, "shifts": [{"from": "free COS's O bonded to C", "eV": {"r²SCAN": -5.82, "RPBE": -5.77, "PBEsol": -5.57}, "initial-state_part_in_r²SCAN_eV": -2.05, "final-state_part_in_r²SCAN_eV": -3.77}], "in_r²SCAN": {"bader_charge_without_and_with_the_hole_e": [-1.16, -0.74], "species'_gain_of_bader_electrons_with_the_hole": 0.75, "correction_for_the_hole's_images_already_included_eV": 0.0}}, {"line": "C 1s", "atom": "C3", "which_is": "C in COS, bonded to O and S, and to Si and Ti of the surface", "atoms_like_it_with_itself": 1, "bond_lengths_ang": {"O": [1.31], "S": [1.88], "surface Si": [1.87], "surface Ti": [2.2]}, "height_over_the_clean_face's_outermost_heavy_atom_ang": 1.2, "binding_energy_eV": {"r²SCAN": 285.05, "RPBE": 285.03, "PBEsol": 285.21}, "shifts": [{"from": "free COS's C bonded to O and S", "eV": {"r²SCAN": -6.59, "RPBE": -6.34, "PBEsol": -6.18}, "initial-state_part_in_r²SCAN_eV": -2.01, "final-state_part_in_r²SCAN_eV": -4.58}], "in_r²SCAN": {"bader_charge_without_and_with_the_hole_e": [-0.26, -0.81], "species'_gain_of_bader_electrons_with_the_hole": 0.9, "correction_for_the_hole's_images_already_included_eV": 0.0}}, {"line": "Ti 2p3/2", "atom": "Ti4", "which_is": "surface Ti bonded to 7 Si, and to O and C of the species", "atoms_like_it_with_itself": 1, "bond_lengths_ang": {"Si": "2.56 to 3.03", "species O": [1.98], "species C": [2.2]}, "height_over_the_clean_face's_outermost_heavy_atom_ang": 0.0, "binding_energy_eV": {"r²SCAN": 454.01, "RPBE": 454.01, "PBEsol": 453.98}, "shifts": [{"from": "the substrate's own line", "eV": {"r²SCAN": 0.66, "RPBE": 0.62, "PBEsol": 0.62}, "initial-state_part_in_r²SCAN_eV": 0.91, "final-state_part_in_r²SCAN_eV": -0.25}], "in_r²SCAN": {"bader_charge_without_and_with_the_hole_e": [1.42, 1.02], "correction_for_the_hole's_images_already_included_eV": 0.0}}, {"line": "Si 2p3/2", "atom": "Si5", "which_is": "surface Si bonded to 4 Ti and 2 Si, and to S of the species", "atoms_like_it_with_itself": 1, "bond_lengths_ang": {"Ti": [2.53, 2.69, 2.72, 2.94], "Si": [2.56, 2.58], "species S": [2.24]}, "height_over_the_clean_face's_outermost_heavy_atom_ang": 0.0, "binding_energy_eV": {"r²SCAN": 99.8, "RPBE": 99.85, "PBEsol": 99.93}, "shifts": [{"from": "the substrate's own line", "eV": {"r²SCAN": 0.83, "RPBE": 0.77, "PBEsol": 0.78}, "initial-state_part_in_r²SCAN_eV": 0.86, "final-state_part_in_r²SCAN_eV": -0.03}], "in_r²SCAN": {"bader_charge_without_and_with_the_hole_e": [0.17, -0.49], "correction_for_the_hole's_images_already_included_eV": 0.0}}, {"line": "Ti 2p3/2", "atom": "Ti6", "which_is": "surface Ti bonded to 8 Si, and to S of the species", "atoms_like_it_with_itself": 1, "bond_lengths_ang": {"Si": "2.55 to 2.94", "species S": [2.53]}, "height_over_the_clean_face's_outermost_heavy_atom_ang": 0.0, "binding_energy_eV": {"r²SCAN": 453.85, "RPBE": 453.85, "PBEsol": 453.82}, "shifts": [{"from": "the substrate's own line", "eV": {"r²SCAN": 0.5, "RPBE": 0.46, "PBEsol": 0.46}, "initial-state_part_in_r²SCAN_eV": 0.85, "final-state_part_in_r²SCAN_eV": -0.35}], "in_r²SCAN": {"bader_charge_without_and_with_the_hole_e": [1.28, 0.87], "correction_for_the_hole's_images_already_included_eV": 0.0}}, {"line": "Si 2p3/2", "atom": "Si7", "which_is": "surface Si bonded to 2 Si and 3 Ti, and to C of the species", "atoms_like_it_with_itself": 1, "bond_lengths_ang": {"Si": [2.52, 2.55], "Ti": [2.56, 2.63, 2.9], "species C": [1.87]}, "height_over_the_clean_face's_outermost_heavy_atom_ang": 0.0, "binding_energy_eV": {"r²SCAN": 99.39, "RPBE": 99.46, "PBEsol": 99.54}, "shifts": [{"from": "the substrate's own line", "eV": {"r²SCAN": 0.42, "RPBE": 0.38, "PBEsol": 0.38}, "initial-state_part_in_r²SCAN_eV": 0.41, "final-state_part_in_r²SCAN_eV": 0.01}], "in_r²SCAN": {"bader_charge_without_and_with_the_hole_e": [0.29, -0.4], "correction_for_the_hole's_images_already_included_eV": 0.0}}], "agreement_of_the_functionals": {"shifts_whose_sign_they_agree_on": 7, "shifts_whose_sign_they_disagree_on": 0, "their_mean_span": "0.15 eV, or 5% of the shifts' mean size"}, "clean_face's_top_atoms'_binding_energies_in_r²SCAN_eV": ["Si bonded to 2 Si and 4 Ti, 0.1 Å deep: 99.04", "Ti bonded to 8 Si, 0.1 Å deep: 453.74", "Ti bonded to 10 Si, 2.2 Å deep: 453.35", "Ti bonded to 10 Si, 2.1 Å deep: 453.68", "Si bonded to 2 Si and 5 Ti, 2.2 Å deep: 99.11"], "structure": {"about": "In Å, with z along the outward normal. The atoms with lines are numbered, and the rest of the species and the slab's nearest atoms follow.", "cell_ang": [[12.547, 0.0, 0.0], [-1.763, 12.492, 0.0], [0.0, 0.0, 19.0]], "atoms": ["S1 0.00 0.00 0.00", "O2 0.58 -2.73 0.02", "C3 0.81 -1.59 -0.58", "Ti4 0.01 -3.22 -1.81", "Si5 -1.01 -0.74 -1.85", "Ti6 0.95 1.45 -1.85", "Si7 2.16 -1.19 -1.82", "Si 3.74 0.77 -1.85", "Ti -1.26 0.62 -3.97", "Si 0.50 2.71 -4.02", "Si 1.45 0.05 -3.93", "Ti 2.32 -2.52 -4.00", "Si -0.39 -1.99 -4.01", "Si -2.75 -2.62 -1.89", "Si 0.18 3.91 -1.91", "Ti 4.74 -1.72 -1.90", "Si 0.53 -4.58 -4.01", "Si 0.93 -5.73 -1.90", "Ti -3.67 -0.15 -1.93", "Si 2.97 -3.82 -1.93", "Si 2.69 3.64 -1.92", "Si -1.88 1.98 -1.93", "Si -1.65 -5.56 -1.93", "Si 4.09 -0.41 -4.00", "Si -3.04 -1.46 -4.02", "Ti 3.21 2.18 -3.97", "Ti -2.18 -4.08 -3.97"]}, "run_times": ["the ground state of a slab in VASP, in PBEsol and then RPBE and then r²SCAN (99 atoms): 2,468 s on 16 vCPUs (AMD EPYC).", "a core hole of a slab in VASP, in PBEsol and then RPBE and then r²SCAN, 7 runs (99 atoms): 2,363 to 3,256 s each on 16 vCPUs (AMD EPYC, Intel Xeon)."]}